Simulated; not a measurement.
{"step": "Ir(C2H4)2(acac)* → Ir(C2H4)2* + acac*", "abbreviations": {"acac": "acetylacetonate, C5H7O2"}, "face": "Ir(100)", "about": "Part of a network of reactions for the thermal atomic layer deposition of Ir on itself. The slab was cut from the crystal at rev-vdW-DF2's lattice (a = 3.859 Å), and is 7.7 Å thick, with its lowest 60% of atoms held. In rev-vdW-DF2 its surface energy is 22% above that of the lowest face that was tried, (111). In rev-vdW-DF2's tests of this slab with Cl, CO and an adatom, a finer k-mesh than the energies' moved an energy of adsorption by up to 0.009 eV (0.5%), a wider cell (where the site was the same) by 0.02 eV (0.9%), and more held layers by 0.06 eV (3.3%), where the percentages are of those energies' mean size. This face is as it was cut. A real clean Ir(100) takes on a denser, nearly hexagonal top layer, which many adsorbates undo, and which wasn't calculated.", "method": "Plane-wave PAW DFT in our DFT code. rev-vdW-DF2 made the structures and vibrations, from starts that learned potentials proposed, and r²SCAN+rVV10, optB88-vdW and RPBE are single points on those structures. optB88-vdW is close kin to rev-vdW-DF2, so their agreement shows little, and RPBE has no dispersion, so it binds large fragments too weakly. A star marks what is adsorbed. Each fragment is alone in its cell on a clean face, where a film that grows is crowded and rough. Energies are electronic, with no zero-point energy unless they say so. The slab is Ir125, with its lowest 75 atoms held, in a cell of 1.86 nm² by 25 Å, with a dipole correction. Its k-mesh is 2×2 shifted for structures and 3×3 shifted for energies, which are extrapolated from a Gaussian smearing of 0.2 eV. Each energy had a search for lower electronic states. rev-vdW-DF2's also tested for a magnet, and the other methods have spin only where it found one. Wavenumbers are with the slab held still, so by the reduced mass the stretch of a bond to one of its atoms is too low, by up to about half where that atom is much the lighter. Reactants and products are each at their lowest found, and apart, from runs that aren't among those timed here. For a metal complex that any cycle doses, a whole silane, H2, O2, O3 and N2O, that is only among the forms in which it lands from the gas. Free molecules and solids were relaxed in rev-vdW-DF2 too, in cells and meshes of their own, and each method has one cutoff for them and the slab. Atoms count as bonded within 1.22 times the sum of their covalent radii plus 0.1 Å, and hollows of different stacking aren't told apart.", "search": "The learned potential PET-MAD began 32 scans, and refined the lowest, which it also tried at 24 other places. Another learned potential climbed from 32 copies of the lowest tops. DFT tried 2 of the lowest paths, and a lower one may exist. Moves between sites and conformers are taken to be faster than the step. One calculator jumped between all these structures, which is the likely cause of any warning on its trajectory's energy.", "known_errors": ["Against 15 barriers of small molecules on Ru, Rh, Ir and NiAl, derived from measurements (three are those of functionals that match molecular beams, one of them RPBE), the mean absolute error was 0.41 eV (46% of the mean size) in rev-vdW-DF2, 0.50 (55%) in r²SCAN+rVV10, 0.35 (39%) in optB88-vdW and 0.16 (18%) in RPBE. On average rev-vdW-DF2 put the 7 from the gas 0.56 eV (77%) too low, the 5 splittings on the surface 0.29 eV (31%) too low and the 3 recombinations 0.28 eV (22%) too high. In rev-vdW-DF2, 29 differences between them of over 0.2 eV (0.87 on average) were 58% off, and 86% had the right sign. So rev-vdW-DF2 missed our pass mark (0.2 eV and 25%, with differences under 50% off and 85% right in sign). RPBE met it. Trends between faces are barely tested. No measured case had a halogen, a precursor or a large ligand, or was on Mo or a silicide.", "In all 26 whole reactions that were checked against tabulated enthalpies (of metal halides, carbonyls and RuO₄), all four methods put the way from the gaseous precursor to the film too far uphill, by a mean 1.6 to 1.9 eV a molecule (47% to 57% of the mean size). Their spread doesn't show this error, and how it's shared among the steps is unknown.", "A random 162 steps were searched again on PET-MAD alone, about three times as hard and from another seed. In rev-vdW-DF2 its top was over 0.1 eV lower (about 14% of a typical barrier) in 24, and that much higher in 11. Only 10 of the lower ones were converged saddles that lead to the products, and those were at most 0.5 eV lower.", "As a test of the program alone, VASP made r²SCAN+rVV10 single points on the same structures for 1099 steps of smaller fragments without spin. Its barriers differed from our DFT code's by a mean 0.004 eV (0.6% of their mean size), and by at most 0.03."], "outcome": "The top is a saddle that was converged on DFT's forces, with a negative curvature along its mode. DFT relaxations from its two sides gave the structures before and after it. Those could stop at 0.05 eV/Å, so either may be a shelf and no true minimum. It's the highest point of a path of several stages, not all of which DFT followed. The reactants are still whole on both sides of this saddle, so it only changes how they're bound. ", "top_above_the_reactants_eV": {"rev-vdW-DF2": 0.28, "r²SCAN+rVV10": 0.29, "optB88-vdW": 0.28, "RPBE": 0.21, "range": "0.08 eV, 30% of their mean size (0.01 eV without RPBE)"}, "top_above_the_free_molecule_eV": {"rev-vdW-DF2": -3.31, "r²SCAN+rVV10": -4.0, "optB88-vdW": -3.19, "RPBE": -0.46, "range": "3.54 eV, 129% of their mean size (0.81 eV without RPBE)", "signs": "agree"}, "reaction_energy_eV": {"rev-vdW-DF2": -1.17, "r²SCAN+rVV10": -1.24, "optB88-vdW": -1.1, "RPBE": -1.34, "range": "0.24 eV, 20% of their mean size (0.14 eV without RPBE)", "signs": "agree"}, "rates": {"about": "By transition-state theory, at kT/h over the highest in free energy of the top and the two sides, with no tunnelling, diffusion or count of equivalent paths. Where two fragments meet, a constant is per site, and is to be multiplied by both coverages. The adsorbate's atoms vibrate harmonically on a rigid slab, with imaginary modes and those under 50 cm⁻¹ raised to that, which understates the entropy of what is loosely bound.", "°C": [200, 300, 400], "forward": {"rev-vdW-DF2_zero_point_change_to_the_top_eV": -0.06, "rev-vdW-DF2_prefactor_over_the_top_at_300_°C_per_s": "1.8e+13", "log10_rate_constant_per_s": {"rev-vdW-DF2": [10.8, 11.3, 11.6], "r²SCAN+rVV10": [10.7, 11.2, 11.5], "optB88-vdW": [10.9, 11.3, 11.7], "RPBE": [11.5, 11.9, 12.1], "range": [0.8, 0.7, 0.6], "range_without_RPBE": [0.2, 0.1, 0.2]}}, "backward": {"rev-vdW-DF2_zero_point_change_to_the_top_eV": 0.0, "rev-vdW-DF2_prefactor_over_the_top_at_300_°C_per_s": "9.7e+12", "log10_rate_constant_per_s": {"rev-vdW-DF2": [-2.4, 0.3, 2.2], "r²SCAN+rVV10": [-3.3, -0.5, 1.5], "optB88-vdW": [-1.6, 0.9, 2.7], "RPBE": [-3.6, -0.7, 1.4], "range": [2.0, 1.6, 1.3], "range_without_RPBE": [1.7, 1.4, 1.2]}}, "from_the_gas": {"about": "Of an ideal gas that is trapped at every collision, and then either leaves or takes this step, on 15 sites a nm².", "collisions_per_site_and_s_at_10_Pa": [4300.0, 3900.0, 3600.0], "log10_chance_per_collision": {"rev-vdW-DF2": [0.0, 0.0, 0.0], "r²SCAN+rVV10": [0.0, 0.0, 0.0], "optB88-vdW": [0.0, 0.0, 0.0], "RPBE": [-1.1, -2.0, -2.6], "range": [1.1, 2.0, 2.6], "range_without_RPBE": [0.0, 0.0, 0.0]}}}, "in_rev-vdW-DF2": {"apart": {"Ir(C2H4)2(acac)*": "Ir to 4 Ir; C to 1 Ir (×3); H to 1 Ir; O to 1 Ir", "Ir(C2H4)2*": "Ir to 4 Ir; C to 1 Ir (×2)", "acac*": "C to 1 Ir (×2); O to 1 Ir (×2); C to 2 Ir"}, "along_the_path": {"before": {"eV_against_the_top_on_the_structures_mesh": -0.27, "parting_Ir1–O19_Å": 2.18, "bonded": "Ir to 4 Ir; C to 1 Ir (×3); H to 1 Ir; O to 1 Ir"}, "top": {"eV_against_the_top_on_the_structures_mesh": 0.0, "parting_Ir1–O19_Å": 2.42, "bonded": "Ir to 4 Ir; C to 2 Ir; H to 1 Ir; C to 1 Ir (×2); O to 1 Ir"}, "after": {"eV_against_the_top_on_the_structures_mesh": -0.08, "parting_Ir1–O19_Å": 2.39, "bonded": "Ir to 4 Ir; C to 2 Ir; H to 1 Ir; C to 1 Ir (×2); O to 1 Ir"}}, "at_the_top": {"bonds_to_the_slab_Å": {"Ir1–Ir(s)": [2.61, 2.65, 2.71, 2.79], "C5–Ir(s)": [2.11, 2.38], "H6–Ir(s)": [1.83], "C20–Ir(s)": [2.21], "C22–Ir(s)": [2.13], "O27–Ir(s)": [2.05]}, "own_bonds_Å": {"Ir1–C2": 2.14, "C2–C5": 1.49, "C5–H6": 1.21, "Ir1–C8": 2.23, "Ir1–C11": 2.18, "C8–C11": 1.4, "C14–C18": 1.51, "C18–O19": 1.25, "C18–C20": 1.47, "C20–C22": 1.52, "C22–C23": 1.52, "C22–O27": 1.38}, "bader_charge_e": -0.33, "bader_charges_e": {"Ir1": 0.4, "C2": -0.07, "C5": -0.2, "C8": -0.09, "C11": -0.09, "C14": 0.0, "C18": 0.86, "O19": -1.1, "C20": -0.13, "C22": 0.46, "C23": 0.03, "O27": -0.95}, "work_function_eV": {"clean": 5.81, "with_it": 4.82}, "d_band_centre_of_the_bonded_atoms_when_clean_eV": -2.03, "largest_move_of_a_slab_atom_Å": 0.13, "wavenumbers_cm-1": "72i 62 67 69 81 96 103 118 127 137 150 163 184 194 219 230 243 274 285 339 367 373 428 434 460 500 503 560 572 605 642 695 736 786 794 846 913 931 940 955 970 975 986 993 1003 1010 1075 1089 1111 1117 1156 1186 1202 1214 1314 1331 1337 1374 1401 1404 1407 1415 1416 1423 1477 1511 1882 2906 2938 2950 2953 2981 2985 3009 3021 3022 3028 3031 3044 3102 3125", "structure_Å": "Ir1 0.00 0.00 1.93; C2 -1.76 -0.85 2.80; H3 -1.49 -1.41 3.71; H4 -2.31 0.07 3.06; C5 -2.44 -1.73 1.82; H6 -3.62 -1.44 1.85; H7 -2.44 -2.79 2.09; C8 1.85 -0.58 3.03; H9 2.13 -1.63 2.85; H10 2.61 0.16 2.78; C11 0.82 -0.28 3.93; H12 0.79 0.71 4.40; H13 0.32 -1.07 4.48; C14 -2.38 3.75 3.51; H15 -2.15 3.89 4.57; H16 -2.60 4.72 3.05; H17 -3.26 3.10 3.44; C18 -1.20 3.06 2.86; O19 -1.05 1.84 3.10; C20 -0.28 3.91 2.07; H21 -0.38 4.96 2.40; C22 1.19 3.55 2.02; C23 2.06 4.28 3.03; H24 1.80 3.92 4.05; H25 1.90 5.36 2.99; H26 3.12 4.07 2.85; O27 1.50 2.21 2.00; Ir(s) -1.23 1.36 0.01; Ir(s) -1.24 -1.40 0.11; Ir(s) 1.54 1.43 0.10; Ir(s) 1.47 -1.34 0.08; Ir(s) -4.00 -1.33 0.06; Ir(s) -1.20 4.09 0.08; Ir(s) 1.53 4.14 0.00"}}, "notes": ["Whatever has over nine atoms other than H is in a wider cell than the rest. Each energy is taken against its own cell's clean slab."], "doubts": ["Some of these results are doubtful; see the notes after them."], "notes_on_the_results": {"doubts": ["Ir(C2H4)2* is 0.21 eV higher in rev-vdW-DF2 in the lowest pose found with no bond past the usual limit.", "On PET-MAD the molecule broke as it landed in 34 of 112 tries, so it probably also has a faster way to split than this one."]}, "run_times": ["a search for a fragment's poses with the learned potential PET-MAD (152 atoms): 2,824 s on 16 vCPUs (AMD EPYC).", "a search for a step's saddles with the learned potential PET-MAD (152 atoms): 5,504 s on 16 vCPUs (Intel Xeon).", "rev-vdW-DF2 search for a saddle and its ends in our DFT code, with the learned potential PET-MAD choosing the steps, 2 runs (152 atoms): 1,634 to 6,820 s each on 16 vCPUs (Intel Xeon).", "rev-vdW-DF2 relaxation of a slab in our DFT code (125 atoms): 186 s on 16 vCPUs (Intel Xeon).", "a run of our DFT code that needed more memory, 2 runs (125 to 152 atoms): 450 to 861 s each on 16 vCPUs (Intel Xeon).", "rev-vdW-DF2 single point on a slab in our DFT code, with a search for lower electronic states, 2 runs (125 to 152 atoms): 415 to 863 s each on 32 vCPUs (AMD EPYC, Intel Xeon).", "r²SCAN+rVV10 single point on a slab in our DFT code, with a search for lower electronic states, 2 runs (125 to 152 atoms): 405 to 423 s each on 16 vCPUs (AMD EPYC).", "optB88-vdW single point on a slab in our DFT code, with a search for lower electronic states, 2 runs (125 to 152 atoms): 155 to 202 s each on 16 vCPUs (AMD EPYC).", "RPBE single point on a slab in our DFT code, with a search for lower electronic states, 2 runs (125 to 152 atoms): 182 to 231 s each on 16 vCPUs (AMD EPYC, Intel Xeon).", "rev-vdW-DF2 single point on a slab in our DFT code, with a search for lower electronic states (125 atoms): 291 s on 16 vCPUs (Intel Xeon).", "searches for saddles and their ends with a learned potential, and not DFT (152 atoms): 18 s on one shared H100.", "rev-vdW-DF2 force constants of an adsorbate by finite differences in our DFT code, 5 runs (152 atoms): 1,162 to 5,529 s each on 16 vCPUs (AMD EPYC, Intel Xeon)."]}